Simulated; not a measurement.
{"title": "GaCl₂* → GaCl* + Cl*, at the two atoms of one dimer (Ge–GaCl₂ and Ge–Cl) on Si(001)-2×1, with its top layer of Ge", "sort": "decomposition of an adsorbed fragment", "process": "epitaxy on Si from the vapour, or its doping, pretreatment or contamination", "equation": "GaCl₂* → GaCl* + Cl*", "surface": "Si(001)-2×1, with its top layer of Ge: rows of dimers, eight to a cell. It is clean but for the reacting site. The site is the two atoms of one dimer (Ge and Ge), of which the first bears GaCl₂ and the second Cl. In the equation, * marks a group on the surface.", "series": [{"series": "decomposition of an adsorbed fragment, as the reaction changes (crystal: Si; face: (001)-2×1; cover of the other sites: none; site: the two atoms of one dimer; other atom's group: Cl; top layers: with its top layer of Ge)", "what_changes": "the reaction", "here": "GaCl₂* → GaCl* + Cl*, at the two atoms of one dimer (Ge–GaCl₂ and Ge–Cl)"}, {"series": "decomposition of an adsorbed fragment, as the top layers change (reaction: GaCl₂* → GaCl* + Cl*; crystal: Si; face: (001)-2×1; cover of the other sites: none; site: the two atoms of one dimer; other atom's group: Cl)", "what_changes": "the top layers", "here": "with its top layer of Ge, at the two atoms of one dimer (Ge–GaCl₂ and Ge–Cl)"}], "method": {"slab": "The slab has 7 atomic layers, and was built at the bulk's r²SCAN+rVV10 lattice constants. Its lowest two layers are held, as is the underside's ending of H. The top's reconstruction and cover were chosen, and weren't tested against others. For this record DFT relaxed all but the 64 held atoms of the slab's 148 (GaGe₁₆Si₉₆H₃₂Cl₃), in a periodic cell of 15.37 by 15.37 Å at 90° (2.36 nm²) that is 25 Å high. Any DFT that went into making the slab beforehand, as for its lattice constants, was done in our DFT code, another plane-wave PAW code.", "dft": "Plane-wave PAW DFT in VASP 6.6.1, with a cutoff of 500 eV, the single k-point (0.25, 0.25), Gaussian smearing of 0.02 eV and a dipole correction. The PAW datasets are VASP's Cl_h, Ga_d, Ge_d, H_GW and Si, whose projectors are applied in real space on slabs. Structures were converged on r²SCAN+rVV10's own forces, to 0.03 eV/Å unless a doubt says otherwise, by our optimiser, in which a learned potential only chooses the next point, or for some of this step's minima by a preconditioned L-BFGS on DFT's forces alone. Each energy is then a single point from a fresh start, with its total moment held at a whole number. Where a closed shell on a slab had orbitals that polarise easily, or a narrow gap, a start with opposed moments was tried too, and a triplet if that won, if the gap was narrow or, in r²SCAN+rVV10, if one atom had filled and empty levels close together. A molecule with a small gap was tried at other total moments. Other methods began from r²SCAN+rVV10's moments, and on a slab kept an open shell's total. The lowest state is given, and that search can miss a lower one. The values in HSE06-D3(BJ), rev-vdW-DF2 and RPBE are such single points on r²SCAN+rVV10's structures, and not those methods' own minima or saddles. RPBE has no dispersion term, so can put a state that dispersion binds, as it does a large adsorbed molecule, far too high. Short launches in RPBE start each run, seed its spins, and print the charges of r²SCAN+rVV10's orbitals, which they then hold still. Their energies and forces, of which VASP can warn, aren't used.", "search": "Paths were searched with the potential PET-MAD (PET-MAD-S 1.6, learned from r²SCAN without spin), with D3(BJ) added. From 13 choices of reacting atoms it relaxed 108 poses with the bonds half made, tried to climb from 16 of them to saddles, and drove the bonds from 10 other starts, and found 13 paths, repeats included. The choices were of these sorts: the group's Cl moves to a surface Ge atom that is two bonds from its site, and its Ga atom bonds to a surface Ge atom that is bonded to its site; the group's Cl moves to a surface Ge atom that is two bonds from its site, and its Ga atom bonds to a surface Ge atom that is two bonds from its site; the group's Cl moves to a surface Ge atom that is two bonds from its site, and its Ga atom bonds to a surface Ge atom that is three or more bonds from its site; the group's Cl moves to a surface Ge atom that is three or more bonds from its site, and its Ga atom bonds to a surface Ge atom that is bonded to its site; the group's Cl moves to a surface Ge atom that is three or more bonds from its site, and its Ga atom bonds to a surface Ge atom that is two bonds from its site; the group's Cl moves to a surface Ge atom that is three or more bonds from its site, and its Ga atom bonds to a surface Ge atom that is three or more bonds from its site. 2 of the lowest paths were then tried in DFT. The record gives one that runs downhill from the gas if there is one, and otherwise the lowest, preferring those without side reactions. Each saddle has a negative curvature in DFT, and was followed down on both sides. A lower path, or another reaction altogether, may exist.", "zero_point_terms": "They are harmonic, from the vibrations of 12 atoms at and around the reacting bonds, with all the others held. Each is for r²SCAN+rVV10's own states, and needn't suit a method whose value is between others. DFT's are from central differences of 0.03 Å, which soften the turning of an X–H, so that a free H₂'s or HF's reads up to about 200i cm⁻¹. "}, "known_errors": ["This sort of step missed our check against measurements. Against a barrier that we estimated from the measured lifetime of SiH₃ on Si(001) and an assumed prefactor, with zero-point terms added and the lowest of our mechanisms, r²SCAN+rVV10 was 0.34 eV too low (36% of its size). On the same structures the error was 0.34 eV (37%) in HSE06-D3(BJ), 0.53 eV (56%) in rev-vdW-DF2, 0.40 eV (43%) in RPBE. These checks, and any counts of repeated searches, are from calculations in our DFT code, another code. On our DFT code's structures for 81 cases, VASP's barriers and energies differed from that code's by a mean 0.016 eV in r²SCAN+rVV10 (1.4% of their mean size), by 0.009 eV or less in HSE06-D3(BJ) and RPBE (under 1%), and by 0.031 eV in rev-vdW-DF2 (3%). In the 38 quickest of 64 cases that were repeated whole, r²SCAN+rVV10's values differed by a median 0.013 eV (1%). But three of those searches ended with another path or site, and had values up to fourfold, or 1.5 eV, apart.", "In 94 random steps of this kind, a second search with two to four times the tries found a path more than 0.1 eV lower, or one with no barrier, in 6, where barriers averaged 1.0 eV. Six slower ones hadn't ended, and neither search can find a mechanism that wasn't among its routes.", "In our DFT code, a finer k-mesh moved barriers and reaction energies by under 0.01 eV on average (under 1%), and by 0.17 eV at most.", "Energies are electronic ones, extrapolated to no smearing, with no zero-point, thermal or entropy terms and no spin–orbit coupling. They hold for this slab and coverage, and the slab's size wasn't varied for this case."], "doubts": ["Some of these results are doubtful; see the notes after them."], "reacting_bonds": {"site_and_mechanism": "the group's Cl moves to a surface Ge atom that is two bonds from its site, and its Ga atom bonds to a surface Ge atom that is two bonds from its site", "bonds_to_form": ["Cl147–Ge7", "Ga146–Ge15"], "bonds_to_break": ["Ga146–Cl147"]}, "outcome": "One saddle was found on the path.", "values": [{"quantity": "barrier", "definition": "The energy of the saddle less that of the path's start.", "eV": {"r²SCAN+rVV10": 1.05, "HSE06-D3(BJ)": 1.11, "rev-vdW-DF2": 0.83, "RPBE": 0.86}, "agreement": "The slab's 3 methods with dispersion span 0.28 eV, or 27% of r²SCAN+rVV10's value.", "zero_point_term_to_add_eV": {"r²SCAN+rVV10": -0.03}}, {"quantity": "reverse barrier", "definition": "The energy of the saddle less that of the path's end.", "eV": {"r²SCAN+rVV10": 0.84, "HSE06-D3(BJ)": 0.91, "rev-vdW-DF2": 0.4}, "zero_point_term_to_add_eV": {"r²SCAN+rVV10": -0.03}}, {"quantity": "reaction energy", "definition": "The energy of the path's end less that of the surface before the step. It's negative where the step releases energy. The product is the minimum in which this path ends, relaxed again from a start with unpaired spins, and may not be the lowest.", "zero_point_term_to_add_eV": {"r²SCAN+rVV10": 0.01}}, {"quantity": "reaction energy to the lowest product found", "definition": "The same equation's energy, to the lowest product of a separate search over sites and conformers, which a learned potential proposed and DFT relaxed. No path to that product was calculated. This case's series take this value. Its route or site, before it relaxed: the group's Cl moves to a surface Ge atom that is three or more bonds from its site, and its Ga atom bonds to a surface Ge atom that is two bonds from its site. In it Ge7 is bonded to Si23, Si19, Ga146 and Ge8; Ge8 is bonded to Cl147, Si24, Si20 and Ge7; Ga146 is bonded to Cl148, Ge11, Ge7 and Si23; Cl147 is bonded to Ge8.", "eV": {"r²SCAN+rVV10": -0.25, "HSE06-D3(BJ)": -0.23, "rev-vdW-DF2": -0.14, "RPBE": -0.2}, "agreement": "The slab's 3 methods with dispersion agree on the sign, and span 0.11 eV, or 44% of r²SCAN+rVV10's value. RPBE, without dispersion, has the same sign as r²SCAN+rVV10."}], "rate_constants": {"about": "log₁₀ of rates in s⁻¹ over one saddle at one site, by harmonic transition-state theory. Each takes its method's energies, and r²SCAN+rVV10's quantum vibrations of the atoms that the zero-point terms cover, with those under 50 cm⁻¹ raised to that. The spread is that of the methods with dispersion. It isn't the whole error, since tunnelling, other paths, anharmonic motion and the other atoms' entropy are left out. None is given where a barrier is too low for the theory, or from a molecule that the method binds by under 3kT. They haven't been checked against measurements, and aren't rates of growth or etching.", "tables": [{"of": "From the path's start over the saddle.", "rates": [{"celsius": 400, "log10_per_second": {"r²SCAN+rVV10": 6.1, "HSE06-D3(BJ)": 5.7, "rev-vdW-DF2": 7.7, "RPBE": 7.6}, "spread_in_decades": 2.0}, {"celsius": 600, "log10_per_second": {"r²SCAN+rVV10": 7.9, "HSE06-D3(BJ)": 7.6, "rev-vdW-DF2": 9.2, "RPBE": 9.0}, "spread_in_decades": 1.6}, {"celsius": 800, "log10_per_second": {"r²SCAN+rVV10": 9.0, "HSE06-D3(BJ)": 8.8, "rev-vdW-DF2": 10.1, "RPBE": 10.0}, "spread_in_decades": 1.3}, {"celsius": 1000, "log10_per_second": {"r²SCAN+rVV10": 9.8, "HSE06-D3(BJ)": 9.6, "rev-vdW-DF2": 10.7, "RPBE": 10.6}, "spread_in_decades": 1.1}]}, {"of": "Backwards from the path's end over the saddle.", "rates": [{"celsius": 400, "log10_per_second": {"r²SCAN+rVV10": 7.2, "HSE06-D3(BJ)": 6.6, "rev-vdW-DF2": 10.4, "RPBE": 10.3}, "spread_in_decades": 3.8}, {"celsius": 600, "log10_per_second": {"r²SCAN+rVV10": 8.6, "HSE06-D3(BJ)": 8.2, "rev-vdW-DF2": 11.1, "RPBE": 11.1}, "spread_in_decades": 2.9}, {"celsius": 800, "log10_per_second": {"r²SCAN+rVV10": 9.5, "HSE06-D3(BJ)": 9.2, "rev-vdW-DF2": 11.6, "RPBE": 11.5}, "spread_in_decades": 2.4}, {"celsius": 1000, "log10_per_second": {"r²SCAN+rVV10": 10.1, "HSE06-D3(BJ)": 9.8, "rev-vdW-DF2": 11.9, "RPBE": 11.8}, "spread_in_decades": 2.1}]}]}, "notes": ["HSE06-D3(BJ)'s exact exchange is on VASP's coarser grid (PRECFOCK = Fast). "], "states": {"about": "All of these are r²SCAN+rVV10's, unless a key names another method. An atom's number is its place in the cell, and a bonded neighbour is any atom within about 1.3 times the sum of the covalent radii, which at a saddle can be a mere contact. Energies count from the surface before the step, with any arriving gas far away. An imaginary wavenumber is from DFT's curvature along a direction that the optimiser's model gave, so its size is roughly a lower limit. An atom's moment is that within its Voronoi cell. A slab's gap and edges are those of the whole thin slab at its k-points, surface states and underside included, so they aren't the material's own. Those points omit Γ, so they can overstate even the slab's gap, and serve only to compare states. The dipole is the whole cell's, and is positive where its positive end is on top. Bader's charges are left out where their basins were doubtful, and on a slab with covalent bonds between like atoms, where their signs can mislead. Hirshfeld's are on another scale, and are usually several times smaller. ", "in_order": [{"state": "the surface before the step", "is": "a minimum", "energy_eV": 0.0, "lengths_Å": {"Cl147–Ge7": 2.6, "Ga146–Ge15": 5.51, "Ga146–Cl147": 2.28}, "bonded_neighbours_Å": {"Ge7": "Si23 2.39, Si19 2.40, Ge8 2.56, Cl147 2.60", "Ge15": "Si31 2.36, Si27 2.38, Ge16 2.51", "Ga146": "Cl148 2.16, Cl147 2.28, Ge11 2.39", "Cl147": "Ga146 2.28, Ge7 2.60"}, "hirshfeld_charges_e": {"Ge7": 0.09, "Ge15": 0.11, "Cl147": -0.08}, "gap_eV": {"r²SCAN+rVV10": 0.94, "HSE06-D3(BJ)": 1.33}, "band_edges_from_the_vacuum_eV": {"r²SCAN+rVV10": {"highest_filled": -5.46, "lowest_empty": -4.52}, "HSE06-D3(BJ)": {"highest_filled": -5.59, "lowest_empty": -4.26}}, "dipole_e_Å": -0.22}, {"state": "the path's start", "is": "a minimum", "energy_eV": -0.09, "lengths_Å": {"Cl147–Ge7": 2.48, "Ga146–Ge15": 5.29, "Ga146–Cl147": 2.37}, "bonded_neighbours_Å": {"Ge7": "Si23 2.39, Si19 2.43, Cl147 2.48, Ge8 2.54", "Ge15": "Si31 2.36, Si27 2.38, Ge16 2.51", "Ga146": "Cl148 2.13, Cl147 2.37, Cl145 2.44, Ge11 2.40", "Cl147": "Ga146 2.37, Ge7 2.48"}, "hirshfeld_charges_e": {"Ge7": 0.09, "Ge15": 0.11, "Ga146": 0.29, "Cl147": -0.09}, "gap_eV": {"r²SCAN+rVV10": 0.94, "HSE06-D3(BJ)": 1.33}, "other_bonds_since_the_reactants": "Cl145–Ga146 formed"}, {"state": "the saddle", "is": "a saddle", "energy_eV": 0.96, "lengths_Å": {"Cl147–Ge7": 2.21, "Ga146–Ge15": 2.81, "Ga146–Cl147": 5.55}, "angles_deg": {"Ga146–Cl147–Ge7": 85, "Cl147–Ga146–Ge15": 146}, "bonded_neighbours_Å": {"Ge7": "Cl147 2.21, Si23 2.40, Si19 2.42, Ge8 2.58", "Ge15": "Si31 2.39, Si27 2.43, Ge16 2.57, Ga146 2.81", "Ga146": "Cl148 2.15, Ge11 2.39, Ge15 2.81, Si27 2.79", "Cl147": "Ge7 2.21"}, "hirshfeld_charges_e": {"Ge7": 0.09, "Ge15": 0.05, "Ga146": 0.28, "Cl147": -0.18}, "gap_eV": {"r²SCAN+rVV10": 0.3, "HSE06-D3(BJ)": 0.53}, "dipole_e_Å": -0.48, "other_bonds_since_the_reactants": "Si27–Ga146 formed"}, {"state": "the path's end", "is": "a minimum", "lengths_Å": {"Cl147–Ge7": 2.19, "Ga146–Ge15": 2.5, "Ga146–Cl147": 5.78}, "bonded_neighbours_Å": {"Ge7": "Cl147 2.19, Si23 2.39, Si19 2.39, Ge8 2.51", "Ge15": "Si31 2.41, Si27 2.42, Ga146 2.50, Ge16 2.51", "Ga146": "Cl148 2.17, Ge11 2.47, Ge15 2.50, Si27 2.96", "Cl147": "Ge7 2.19"}, "hirshfeld_charges_e": {"Ge7": 0.1, "Ge15": -0.03, "Ga146": 0.23, "Cl147": -0.17}, "moments_muB": {"cell": 0.0, "Ge8": 0.59, "Ge16": -0.59}, "gap_eV": {"r²SCAN+rVV10": 0.79, "HSE06-D3(BJ)": 1.14}, "dipole_e_Å": -0.46, "other_bonds_since_the_reactants": "Si27–Ga146 formed"}]}, "structures": {"about": "Positions in Å of the reacting groups and the atoms that hold them, with the vacuum along +z. The slab is periodic in its plane, so two bonded atoms may be printed a cell apart. The minima and saddles are r²SCAN+rVV10's.", "the path's start": "Ge7 8.63 3.90 14.87; Ge8 11.11 3.86 15.41; Ge11 8.32 7.67 14.87; Ge15 8.67 11.62 14.66; Ge16 11.05 11.55 15.45; Si19 7.77 1.87 13.87; Si23 7.78 5.75 13.61; Si27 7.73 9.65 13.72; Si31 7.75 13.62 13.81; Cl145 10.87 7.25 17.13; Ga146 8.44 6.97 17.16; Cl147 7.94 4.66 17.13; Cl148 7.86 7.56 19.13", "the saddle": "Ge7 8.51 3.71 15.03; Ge8 11.04 3.85 15.48; Ge11 8.46 7.58 14.86; Ge15 8.68 11.43 14.74; Ge16 11.15 11.53 15.45; Si19 7.81 1.76 13.78; Si23 7.74 5.59 13.75; Si27 7.76 9.51 13.57; Si31 7.78 13.43 13.78; Cl145 11.59 7.79 16.95; Ga146 7.77 9.31 16.34; Cl147 7.37 3.81 16.92; Cl148 6.31 10.49 17.39", "the path's end": "Ge7 8.42 3.84 15.00; Ge8 10.92 3.81 15.04; Ge11 8.38 7.75 15.05; Ge15 8.40 11.39 15.06; Ge16 10.90 11.53 15.00; Si19 7.76 1.92 13.73; Si23 7.75 5.80 13.80; Si27 7.83 9.58 13.56; Si31 7.72 13.36 13.85; Cl145 11.71 7.79 16.95; Ga146 7.50 9.55 16.50; Cl147 7.53 3.79 16.99; Cl148 5.47 9.37 17.27"}, "notes_on_the_results": {"doubts": ["A further relaxation, which began with an unpaired electron on each lone dangling bond, lowered the path's end by 0.18 eV in r²SCAN+rVV10, and the values use that form. The way to it wasn't calculated, and any other state with two such bonds may be too high by about as much.", "As relaxed, the path's start differs from the surface as it was built and described: it has gained 1 Cl–Ga bond and 1 Ge–Cl bond.", "As the surface before the step was relaxed, Ge7–Cl147 formed, so it may differ from its description."]}, "run_times": ["relaxations with the learned potential PET-MAD and D3(BJ) (148 atoms): 60 s on 8 vCPUs (AMD EPYC).", "r²SCAN+rVV10 relaxation in VASP, with the learned potential PET-MAD choosing the steps, 6 runs (148 to 150 atoms): 1,806 to 7,917 s each on 32 vCPUs (AMD EPYC, Intel Xeon).", "r²SCAN+rVV10 single point in VASP, after a rough start in RPBE, 13 runs (148 atoms): 1,632 to 6,115 s each on 32 vCPUs (AMD EPYC, Intel Xeon).", "search for the step's paths with the learned potential PET-MAD and D3(BJ) (148 atoms): 3,630 s on 16 vCPUs (AMD EPYC).", "r²SCAN+rVV10 search for saddles and their ends in VASP, with the learned potential PET-MAD choosing the steps, 2 runs (148 atoms): 86,514 to 88,299 s each on 32 vCPUs (AMD EPYC).", "rev-vdW-DF2 single point in VASP, after a rough start in RPBE, 4 runs (148 atoms): 625 to 2,678 s each on 16 vCPUs (AMD EPYC).", "RPBE single point in VASP, after a rough start in RPBE, 4 runs (148 atoms): 362 to 2,387 s each on 16 vCPUs (AMD EPYC, Intel Xeon).", "HSE06-D3(BJ) single point in VASP, after a rough start in RPBE, 5 runs (148 atoms): 1,812 to 18,497 s each on 32 vCPUs (AMD EPYC, Intel Xeon).", "rev-vdW-DF2 single point in VASP, after a rough start in RPBE (148 atoms): 1,248 s on 32 vCPUs (AMD EPYC).", "RPBE single point in VASP, after a rough start in RPBE (148 atoms): 585 s on 32 vCPUs (AMD EPYC).", "r²SCAN+rVV10 force constants by finite differences in VASP, 4 runs (148 atoms): 16,922 to 36,255 s each on 32 vCPUs (AMD EPYC, Intel Xeon).", "search for the lowest product with the learned potential PET-MAD and D3(BJ) (148 atoms): 542 s on 16 vCPUs (AMD EPYC 9755).", "r²SCAN+rVV10 relaxation in VASP, by a preconditioned L-BFGS, 5 runs (148 atoms): 1,308 to 8,772 s each on 32 vCPUs (AMD EPYC, Intel Xeon)."]}